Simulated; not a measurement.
{"formula": "LiCuV4O12", "space_group": "C2", "property": "Bader charges", "method": {"name": "r²SCAN, with Bader's analysis of the density", "program": "our DFT code", "known_error": "In our tests on over 100 crystals, our DFT code's and VASP's mean charges of an element differed by 0.01 e in the median, and by about 0.3 e at most, in perchlorates, where our DFT code's match a calculation with all the electrons."}, "notes": ["Sites are numbered by element in the order of the structure's list, and are given only where an element's atoms differ by 0.05 e or more.", "A Bader charge is not an oxidation state: in a salt it's usually smaller, and in an alloy it also counts how the atoms share the space.", "Our own script averages the atoms' charges, and gives any maximum of the density on a bond between two like atoms of a non-metal or metalloid to those atoms.", "The remaining notes are on the crystal's structure and ground state.", "r²SCAN can choose the wrong magnetic order, or give one to a crystal that really has none."], "caution": "The crystal's structure or ground state is in some doubt; see the notes after the results.", "values": {"mean_charges_e": {"Li": 0.92, "Cu": 1.58, "V": 2.29, "O": -0.97}, "charges_of_unlike_sites_e": {"O1": -0.98, "O2": -0.92, "O3": -1.02, "O4": -0.95, "O5": -1.04, "O6": -0.92}, "mean_basin_volumes_Å3": {"Li": 3.2, "Cu": 7.6, "V": 7.4, "O": 15.8}}, "structure": {"cell": {"a": 9.827, "b": 8.709, "c": 5.803, "beta": 110.37}, "sites": [["Li", "2a", 0, -0.0001, 0], ["Cu", "2b", 0, 0.1694, 0.5], ["V", "4c", 0.2016, 0.4981, 0.4893], ["V", "4c", 0.2107, 0.6807, 1.0049], ["O", "4c", 0.1072, 0.167, 0.8565], ["O", "4c", 0.1171, 0.0017, 0.428], ["O", "4c", 0.133, 0.5818, 0.1972], ["O", "4c", 0.1418, 0.3174, 0.4686], ["O", "4c", 0.1481, 0.605, 0.6998], ["O", "4c", 0.16, 0.8578, 0.9965]], "relaxed_in": "r²SCAN", "starting_structure": "a calculated one from the Materials Project"}, "ground_state": {"method": "r²SCAN", "program": "our DFT code", "energy_above_hull_meV_per_atom": 47, "magnetic_order": "ferromagnetic", "kind_of_order_is_decided_in_this_method": false}, "notes_on_the_results": {"notes": ["The remaining notes are on the crystal's structure and ground state.", "Learned potentials relaxed some other structures of this formula and put them higher, and DFT didn't calculate them, so one may still be lower.", "The magnetic order is undecided, since the lowest states are too close to rank with confidence.", "The gap depends on the order: in r²SCAN and on the same k-points, another state, with opposed spins and no net moment, has a gap that is 0.10 eV wider.", "Without a U, the gap in r²SCAN of a compound with moments on an open d shell can be several times too narrow."]}, "run_times": {"this_property": ["Our DFT code, r²SCAN single point with Bader charges (18 atoms, 216 k-points, spin-polarised): 1.8 min on 16 vCPUs (Intel Xeon)."]}}